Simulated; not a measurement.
{"formula": "Li2CeNpSe4", "space_group": "P2/m", "property": "Mössbauer parameters", "of": {"nucleus": "237Np"}, "method": {"name": "r²SCAN", "program": "dft", "known_error": "In our tests its isomer shifts missed 6 measured ones by 6 mm/s on average, of a range of 92."}, "notes": ["The parameters are for atoms at rest. They are calculated with harder PAW data than usual. Velocities are for the γ ray of 59.54 keV. The coupling is eQVzz, for the ground level's tabulated quadrupole moment Q of +3886 mb (Stone, IAEA, INDC(NDS)-0833, 2021).", "The isomer shift is against NpAl₂, from the density at the nucleus by a straight line that is fitted to the measured shifts of 6 sites. So few sites, of which only one is in a metal, make the known error itself unsure. The one of Np(VI) was missed by 16 mm/s when it was left out of the fit. We haven't compared this nucleus's calculated couplings with measured ones.", "Spin–orbit coupling is left out, which can move the gradients at and beside Ce and Np. In our tests it moved some heavy elements' by next to nothing, and Bi's in Bi₂Se₃ by over half.", "The gradients are those of the magnetic state, whose order, uneven filling of the orbitals or slight distortion can give a site a gradient or an asymmetry that the structure's symmetry forbids.", "The remaining notes are on the crystal's structure and ground state.", "r²SCAN leaves the 4f electron of trivalent Ce at the Fermi level, which can make an insulator a metal. A partly filled 4f shell has several states in r²SCAN, and a calculation can end in one that is up to 0.1 eV per atom above the lowest.", "A partly filled 5f shell has several states in r²SCAN, and a calculation can end in one that is up to 0.1 eV per atom above the lowest, with another gap and another ranking of the magnetic orders.", "The ground state's moments on neptunium are the spins alone, without the orbital moments that spin–orbit coupling brings. The real moments on neptunium, and their order, may be quite different, or they may vanish.", "r²SCAN puts the filled 5f levels of neptunium too high and the empty ones too low, so the real gap may be much wider than r²SCAN's.", "r²SCAN can choose the wrong magnetic order, or give one to a crystal that really has none."], "caution": "The crystal's structure or ground state is in some doubt; see the notes after the results.", "values": {"sites": {"Np": {"isomer_shift_mm_per_s": 22, "quadrupole_coupling_mm_per_s": null}}}, "structure": {"cell": {"a": 6.95, "b": 4.219, "c": 7.314, "beta": 110.44}, "sites": [["Li", "1a", 0, 0, 0], ["Li", "1f", 0, 0.5, 0.5], ["Ce", "1e", 0.5, 0.5, 0], ["Np", "1g", 0.5, 0, 0.5], ["Se", "2m", 0.242, 0, 0.7446], ["Se", "2n", 0.2431, 0.5, 0.2503]], "relaxed_in": "r²SCAN", "starting_structure": "a calculated one from the Alexandria database"}, "ground_state": {"method": "r²SCAN", "program": "dft", "energy_above_hull_meV_per_atom": 3, "magnetic_order": "ferromagnetic", "kind_of_order_is_decided_in_this_method": false}, "notes_on_the_results": {"notes": ["At Np the calculation gives a quadrupole coupling eQVzz of +15.84 mm/s, from Vzz = +8.09 at 59° to its shortest bond (to Se) and η = 0.01, with Vzz in 10²¹ V/m².", "No quadrupole coupling is given as a value, since the f shell may be partly filled, and this calculation can't be relied on for which of its orbitals are filled.", "No hyperfine field is given, since at Np it usually comes mostly from the 5f electrons' orbital moment, which needs spin–orbit coupling.", "The remaining notes are on the crystal's structure and ground state.", "The magnetic order is undecided, since the states that were compared may fill their orbitals differently."]}, "run_times": {"this_property": ["r²SCAN single point with electric field gradients (8 atoms, 200 k-points, spin-polarised, 800 eV cutoff): 8.1 min on 16 vCPUs (Intel Xeon)."]}}